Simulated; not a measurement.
{"formula": "C18H13BrN2O2", "space_group": "Pc", "property": "Bader charges", "method": {"name": "r²SCAN+rVV10, with Bader's analysis of the density", "program": "our DFT code", "known_error": "In our tests on over 100 crystals, our DFT code's and VASP's mean charges of an element differed by 0.01 e in the median, and by about 0.3 e at most, in perchlorates, where our DFT code's match a calculation with all the electrons."}, "notes": ["Sites are numbered by element in the order of the structure's list, and are given only where an element's atoms differ by 0.05 e or more.", "A Bader charge is not an oxidation state: in a salt it's usually smaller, and in an alloy it also counts how the atoms share the space.", "Our own script averages the atoms' charges, and gives any maximum of the density on a bond between two like atoms of a non-metal or metalloid to those atoms.", "The remaining notes are on the crystal's structure and ground state.", "In a crystal of molecules, the gap in r²SCAN+rVV10 was typically 35 to 45% narrower than by G₀W₀ in our tests."], "structure": {"cell": {"a": 6.189, "b": 4.734, "c": 24.475, "beta": 93.89}, "sites": [["C", "2a", 0, 0.0013, 0], ["C", "2a", 0.0538, 0.1489, 0.8066], ["C", "2a", 0.4001, 0.1516, 0.4095], ["C", "2a", 0.487, 0.1013, 0.2122], ["C", "2a", 0.5184, 0.4616, 0.5118], ["C", "2a", 0.5406, 0.2446, 0.2607], ["C", "2a", 0.5799, 0.3904, 0.0586], ["C", "2a", 0.5965, 0.0945, 0.4423], ["C", "2a", 0.6137, 0.1156, 0.6935], ["C", "2a", 0.6558, 0.2566, 0.4905], ["C", "2a", 0.7283, 0.1674, 0.2913], ["C", "2a", 0.7357, 0.1213, 0.9269], ["C", "2a", 0.7803, 0.442, 0.0873], ["C", "2a", 0.7992, 0.1927, 0.7249], ["C", "2a", 0.8598, 0.2061, 0.5197], ["C", "2a", 0.8582, 0.0515, 0.7737], ["C", "2a", 0.9177, 0.3589, 0.5681], ["C", "2a", 0.9396, 0.1609, 0.9551], ["H", "2a", 0.0433, 0.324, 0.9401], ["H", "2a", 0.0729, 0.3147, 0.5897], ["H", "2a", 0.1147, 0.2584, 0.335], ["H", "2a", 0.1559, 0.0354, 0.0221], ["H", "2a", 0.3137, 0.3493, 0.4151], ["H", "2a", 0.3605, 0.5035, 0.4915], ["H", "2a", 0.437, 0.4111, 0.2744], ["H", "2a", 0.4721, 0.2331, 0.074], ["H", "2a", 0.5362, 0.2403, 0.8694], ["H", "2a", 0.5678, 0.2239, 0.6555], ["H", "2a", 0.7686, 0.2768, 0.3295], ["H", "2a", 0.8231, 0.3239, 0.1244], ["H", "2a", 0.9007, 0.3633, 0.712], ["O", "2a", 0.1239, 0.3923, 0.8041], ["O", "2a", 0.6849, 0.2948, 0.8849], ["N", "2a", 0.1501, 0.0481, 0.3405], ["N", "2a", 0.3291, 0.0263, 0.8724], ["Br", "2a", 0.2297, 0.204, 0.1702]], "relaxed_in": "r²SCAN+rVV10", "starting_structure": "a measured one from the Crystallography Open Database"}, "values": {"mean_charges_e": {"C": 0.13, "H": 0.14, "O": -1.23, "N": -0.86, "Br": -0.1}, "charges_of_unlike_sites_e": {"C1": -0.03, "C2": 1.5, "C3": 0.64, "C4": -0.13, "C5": -0.04, "C6": 0.02, "C7": -0.03, "C8": 0.02, "C9": 0.01, "C10": 0.0, "C11": -0.02, "C12": 0.6, "C13": -0.04, "C14": -0.01, "C15": 0.0, "C16": -0.01, "C17": -0.04, "C18": 0.0, "H1": 0.05, "H2": 0.05, "H3": 0.51, "H4": 0.05, "H5": 0.06, "H6": 0.03, "H7": 0.12, "H8": 0.05, "H9": 0.63, "H10": 0.08, "H11": 0.09, "H12": 0.04, "H13": 0.09, "N1": -0.88, "N2": -0.83}, "mean_basin_volumes_Å3": {"C": 10.1, "H": 6.0, "O": 16.9, "N": 12.5, "Br": 36.7}}, "ground_state": {"method": "r²SCAN+rVV10", "program": "our DFT code", "energy_above_hull_meV_per_atom": 258, "magnetic_order": "none"}, "notes_on_the_results": {"notes": ["The remaining notes are on the crystal's structure and ground state.", "Its volume ends 5% smaller than in the measured structure from which it began. The calculation leaves out thermal and zero-point expansion."]}, "run_times": {"this_property": ["Our DFT code, r²SCAN+rVV10 single point with Bader charges (72 atoms, 60 k-points): 77 s on 16 vCPUs (Intel Xeon)."]}}